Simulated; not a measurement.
{"formula": "SrCu3O4", "space_group": "Cmmm", "property": "infrared spectrum", "method": {"name": "r²SCAN, from the harmonic vibrations at Γ and the Born charges, with those charges from Berry phases, and with the electronic permittivity in HSE06", "program": "dft", "known_error": "In our tests of r²SCAN on 200 measured infrared and Raman lines of 41 crystals, half of the frequencies were within 1.6% and nine in ten within 7%, soft ones worst, but no intensity was compared with a measurement; none of those tests was on a magnet."}, "notes": ["In our tests HSE06's electronic permittivity was 5% below the measured one in MnO, and 7 to 25% below PBEsol+U's in four oxides.", "By symmetry, the optical modes are 3Ag + 3B1g + B2g + 2B3g, seen in Raman spectra alone; 3B1u + 4B2u + 4B3u, seen in infrared spectra alone; and Au, seen in neither.", "Only a few kinds of bond are examined in naming a mode's motion, so it may also stretch others.", "The lines are at their harmonic, transverse frequencies. Stability away from Γ wasn't calculated. Intensities are areas, averaged over directions and for a mole of the formula as it's written. A relative one has the largest as 100, and is null where symmetry forbids the line. Brackets give the direction of the field that is absorbed. Only the main shares of the kinetic energy are given.", "The remaining notes are on the crystal's structure and ground state.", "r²SCAN can choose the wrong magnetic order, or give one to a crystal that really has none."], "caution": "Some of these results are doubtful; see the notes after them.", "values": {"infrared_active_lines": 11, "strongest_line_cm-1": 539, "its_intensity_km_per_mol": 1729, "total_intensity_km_per_mol": 4211, "highest_polar_longitudinal_frequency_cm-1": 679, "lines": [{"frequency_cm-1": 123, "symmetry": "B3g", "relative_intensity": null, "raman_active": true, "kinetic_energy": "Cu 90%"}, {"frequency_cm-1": 130, "symmetry": "Au", "relative_intensity": null, "raman_active": false, "kinetic_energy": "O 100%"}, {"frequency_cm-1": 135, "symmetry": "B1u (∥ c)", "relative_intensity": 5, "raman_active": false, "kinetic_energy": "Sr 69%, Cu 29%"}, {"frequency_cm-1": 141, "symmetry": "B3u (∥ a)", "relative_intensity": 5, "raman_active": false, "kinetic_energy": "Sr 68%, Cu 26%"}, {"frequency_cm-1": 146, "symmetry": "B2u (∥ b)", "relative_intensity": 4, "raman_active": false, "kinetic_energy": "Sr 71%, Cu 23%"}, {"frequency_cm-1": 147, "symmetry": "B3g", "relative_intensity": null, "raman_active": true, "kinetic_energy": "O 90%"}, {"frequency_cm-1": 147, "symmetry": "B1u (∥ c)", "relative_intensity": 0, "raman_active": false, "kinetic_energy": "Cu 96%"}, {"frequency_cm-1": 183, "symmetry": "B2g", "relative_intensity": null, "raman_active": true, "kinetic_energy": "O 100%"}, {"frequency_cm-1": 239, "symmetry": "Ag", "relative_intensity": null, "raman_active": true, "kinetic_energy": "Cu 92%"}, {"frequency_cm-1": 260, "symmetry": "B3u (∥ a)", "relative_intensity": 0, "raman_active": false, "kinetic_energy": "Cu 88%"}, {"frequency_cm-1": 269, "symmetry": "B1u (∥ c)", "relative_intensity": 16, "raman_active": false, "kinetic_energy": "O 79%, Cu 19%"}, {"frequency_cm-1": 290, "symmetry": "B1g", "relative_intensity": null, "raman_active": true, "kinetic_energy": "Cu 69%, O 31%"}, {"frequency_cm-1": 310, "symmetry": "B2u (∥ b)", "relative_intensity": 8, "raman_active": false, "kinetic_energy": "Cu 88%"}, {"frequency_cm-1": 382, "symmetry": "B1g", "relative_intensity": null, "raman_active": true, "kinetic_energy": "O 88%", "motion": "stretches Cu–O"}, {"frequency_cm-1": 429, "symmetry": "B3u (∥ a)", "relative_intensity": 4, "raman_active": false, "kinetic_energy": "O 90%", "motion": "stretches Cu–O"}, {"frequency_cm-1": 497, "symmetry": "B2u (∥ b)", "relative_intensity": 93, "raman_active": false, "kinetic_energy": "O 75%, Cu 25%", "motion": "stretches Cu–O"}, {"frequency_cm-1": 505, "symmetry": "B1g", "relative_intensity": null, "raman_active": true, "kinetic_energy": "O 81%, Cu 19%", "motion": "stretches Cu–O"}, {"frequency_cm-1": 539, "symmetry": "B3u (∥ a)", "relative_intensity": 100, "raman_active": false, "kinetic_energy": "O 79%, Cu 21%", "motion": "stretches Cu–O"}, {"frequency_cm-1": 559, "symmetry": "Ag", "relative_intensity": null, "raman_active": true, "kinetic_energy": "O 96%", "motion": "stretches Cu–O"}, {"frequency_cm-1": 593, "symmetry": "B2u (∥ b)", "relative_intensity": 8, "raman_active": false, "kinetic_energy": "O 92%", "motion": "stretches Cu–O"}, {"frequency_cm-1": 603, "symmetry": "Ag", "relative_intensity": null, "raman_active": true, "kinetic_energy": "O 96%", "motion": "stretches Cu–O"}]}, "structure": {"cell": {"a": 5.469, "b": 10.918, "c": 3.56}, "sites": [["Sr", "2a", 0, 0, 0], ["Cu", "2c", 0.5, 0, 0.5], ["Cu", "4j", 0, 0.249, 0.5], ["O", "8q", 0.2525, 0.126, 0.5]], "relaxed_in": "r²SCAN", "starting_structure": "a calculated one, made by putting other elements into a structure from the Materials Project or the Crystallography Open Database and relaxing it with the learned potential PET-OMat"}, "ground_state": {"method": "r²SCAN", "program": "dft", "energy_above_hull_meV_per_atom": 27, "magnetic_order": "antiferromagnetic"}, "notes_on_the_results": {"notes": ["The second strongest line, at 497 cm⁻¹, is 93% as strong as the strongest, so a small error could make them change places.", "The Born charges, as means over directions and each element's atoms, are 2.69 for Sr, 1.76 for Cu and −1.99 for O. A line's dipole needn't follow from the mean Born charges, since their principal values run from 0.36 to 2.93 for Cu and from −2.52 to −1.02 for O.", "The remaining notes are on the crystal's structure and ground state.", "Without a U, the gap in r²SCAN of a compound with moments on an open d shell can be several times too narrow."]}, "run_times": {"this_property": ["r²SCAN finite-difference Γ-point phonons with their ground state (16 atoms, 120 k-points, spin-polarised): 10 min on 16 vCPUs (AMD EPYC).", "r²SCAN single point with Berry-phase polarisation, 12 runs (16 atoms, 294 k-points, spin-polarised): 1.7 to 3.9 min each on 16 vCPUs (AMD EPYC), summing to 32 min.", "HSE06 single point (16 atoms, 45 k-points, spin-polarised): 43 s on 16 vCPUs (AMD EPYC).", "HSE06 DFPT permittivity and Born charges with their ground state (16 atoms, 45 k-points, spin-polarised): 17 min on 32 vCPUs (AMD EPYC).", "Together these used 21 vCPU-hours."]}}